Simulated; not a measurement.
{"formula": "V5Ru6Rh", "space_group": "Immm", "property": "Mössbauer parameters", "of": {"nucleus": "99Ru"}, "method": {"name": "r²SCAN", "program": "dft", "known_error": "In our tests its isomer shifts missed 11 measured ones by 0.06 mm/s on average, of a range of 1.9."}, "notes": ["The parameters are for atoms at rest. Velocities are for the γ ray of 89.4 keV. The coupling is eQVzz, for the excited level's tabulated quadrupole moment Q of +231 mb (Stone, IAEA, INDC(NDS)-0833, 2021). A site's number counts its element's sites in the structure's order.", "The isomer shift is against Ru metal, from the density at the nucleus by a straight line that is fitted to the measured shifts of 11 sites. Four of those are complex ions, which we calculated in salts of our own choice. We haven't compared this nucleus's calculated couplings with measured ones.", "Where the asymmetry is near 1, the signs and Vzz's axis say little."], "caution": "Some of these results are doubtful; see the notes after them.", "structure": {"cell": {"a": 4.063, "b": 6.551, "c": 12.147}, "sites": [["V", "2a", 0, 0, 0], ["V", "4i", 0, 0, 0.358], ["V", "4j", 0.5, 0, 0.1847], ["Ru", "4h", 0, 0.2831, 0.5], ["Ru", "8l", 0, 0.228, 0.1694], ["Rh", "2d", 0.5, 0, 0.5]], "relaxed_in": "r²SCAN", "starting_structure": "a calculated one from the Alexandria database"}, "values": {"sites": {"Ru1": {"isomer_shift_mm_per_s": 0.03, "quadrupole_coupling_mm_per_s": 0.18, "Vzz_1e21_V_per_m2": 2.36, "asymmetry": 0.08, "Vzz_axis": "along c"}, "Ru2": {"isomer_shift_mm_per_s": 0.06, "quadrupole_coupling_mm_per_s": 0.17, "Vzz_1e21_V_per_m2": 2.18, "asymmetry": 0.99}}, "mean_isomer_shift_mm_per_s": 0.05}, "ground_state": {"method": "r²SCAN", "program": "dft", "energy_above_hull_meV_per_atom": 49, "magnetic_order": "none"}, "notes_on_the_results": {"notes": ["At Ru1, a coarser mesh of k-points changes the quadrupole coupling by 0.01 mm/s.", "At Ru2, a coarser mesh of k-points changes the quadrupole coupling by 0.01 mm/s.", "At Ru2 the asymmetry is so near 1 that the quadrupole coupling and Vzz have no sign.", "By Löwdin's projections, Ru1's d orbitals hold 7.34 electrons, and dxy + dx²−y² − (dxz + dyz)/2 − dz² is +0.01, with z along the axis of Vzz; Ru2's d orbitals hold 7.33 electrons, and dxy + dx²−y² − (dxz + dyz)/2 − dz² is −0.01, with z along the axis of Vzz. These counts move charge from anions to cations, so they compare only between sites with like neighbours, and to about 0.03 electron. A positive imbalance makes Vzz more positive, but uneven p orbitals, which aren't counted, often outweigh it."]}, "run_times": {"this_property": ["r²SCAN single point with electric field gradients (12 atoms, 1,152 k-points): 22 s on 16 vCPUs (AMD EPYC).", "r²SCAN single point with electric field gradients (12 atoms, 540 k-points): 37 s on 4 vCPUs (AMD EPYC).", "r²SCAN single point (12 atoms, 540 k-points): 49 s on 4 vCPUs (AMD EPYC).", "Together these used 12 vCPU-minutes."]}}